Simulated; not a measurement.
{"formula": "C6H9Cl3N2O5Sn", "space_group": "P-1", "property": "Mössbauer parameters", "of": {"nucleus": "119Sn"}, "method": {"name": "r²SCAN+rVV10", "program": "dft", "known_error": "In our tests its isomer shifts missed 27 measured ones by 0.12 mm/s on average, and its splittings were typically a quarter off, and too large for tin(II)."}, "notes": ["The parameters are for atoms at rest. Velocities are for the γ ray of 23.87 keV. The splitting has the sign of eQVzz, for the excited level's tabulated quadrupole moment Q of −132 mb (Stone, IAEA, INDC(NDS)-0833, 2021).", "The isomer shift is against CaSnO₃ or SnO₂, from the density at the nucleus by a straight line that is fitted to the measured shifts of 27 sites. How well it ranks similar crystals hasn't been tested.", "Spin–orbit coupling is left out, which can move the gradients at and beside Sn. In our tests it moved some heavy elements' by next to nothing, and Bi's in Bi₂Se₃ by over half.", "The remaining notes are on the crystal's structure and ground state.", "In a crystal of molecules, the gap in r²SCAN+rVV10 was typically 35 to 45% narrower than by G₀W₀ in our tests."], "structure": {"cell": {"a": 7.348, "b": 7.945, "c": 11.236, "alpha": 81.25, "beta": 83.23, "gamma": 86.16}, "sites": [["N", "2i", 0.1964, 0.3231, 0.426], ["N", "2i", 0.2364, 0.5768, 0.3356], ["H", "2i", 0.0467, 0.4009, 0.1744], ["H", "2i", 0.1421, 0.2139, 0.8569], ["H", "2i", 0.2028, 0.2255, 0.2087], ["H", "2i", 0.1767, 0.1964, 0.4405], ["H", "2i", 0.2581, 0.6741, 0.2659], ["H", "2i", 0.2272, 0.3637, 0.6074], ["H", "2i", 0.2797, 0.6931, 0.4903], ["H", "2i", 0.2849, 0.4219, 0.1311], ["H", "2i", 0.3707, 0.2196, 0.8542], ["Sn", "2i", 0.3035, 0.9301, 0.7729], ["C", "2i", 0.1587, 0.8039, 0.0183], ["C", "2i", 0.1834, 0.3634, 0.2011], ["C", "2i", 0.2043, 0.4197, 0.3176], ["C", "2i", 0.226, 0.4184, 0.5138], ["C", "2i", 0.2516, 0.5795, 0.4561], ["C", "2i", 0.3694, 0.8033, 0.0196], ["O", "2i", 0.0665, 0.745, 0.1121], ["O", "2i", 0.0967, 0.8681, 0.9187], ["O", "2i", 0.2665, 0.1813, 0.8163], ["O", "2i", 0.4345, 0.7405, 0.1134], ["O", "2i", 0.4603, 0.871, 0.9221], ["Cl", "2i", 0.0732, 0.0043, 0.6387], ["Cl", "2i", 0.3396, 0.6359, 0.7448], ["Cl", "2i", 0.431, 0.9728, 0.3529]], "relaxed_in": "r²SCAN+rVV10", "starting_structure": "a measured one from the Crystallography Open Database"}, "values": {"sites": {"Sn": {"isomer_shift_mm_per_s": 0.43, "quadrupole_splitting_mm_per_s": 0.18, "Vzz_1e21_V_per_m2": -2.09, "asymmetry": 0.34, "Vzz_axis": "at 32° to its shortest bond (to O)"}}}, "ground_state": {"method": "r²SCAN+rVV10", "program": "dft", "energy_above_hull_meV_per_atom": 133, "magnetic_order": "none"}, "notes_on_the_results": {"notes": ["By Löwdin's projections, Sn's valence shell holds 0.94 s and 1.58 p electrons, of which the p orbital along the axis of Vzz holds 0.53 electrons, and the two across it 0.53 each on average. These counts move charge from anions to cations, so they compare only between sites with like neighbours, and to about 0.03 electron. In our tests an imbalance of under 0.2 electron followed the gradient poorly. In a few test crystals an s electron was worth about +3.6 mm/s of shift, and a p electron −0.4."]}, "run_times": {"this_property": ["r²SCAN+rVV10 single point with electric field gradients (52 atoms, 72 k-points): 44 s on 16 vCPUs (Intel Xeon).", "r²SCAN+rVV10 single point (52 atoms, 72 k-points): 83 s on 16 vCPUs (Intel Xeon).", "Together these used 34 vCPU-minutes."]}}